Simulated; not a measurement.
{"series": "Single H atoms in oxygen vacancies in amorphous In–Ga–Zn oxides with In:Ga = 1:1", "what_changes": "Zn's share of the cations, and the rate of cooling where the members' names differ in it", "about": "These values are gathered from the members' own records, and the series may have further members that aren't given here. A pair of members is compared in the methods that have both. The methods disagree on it if two put it in opposite orders, each by more than any stated margin, and it's otherwise too close to tell if one is within that margin. Signs are counted likewise. A percentage is null where the mean size is within the margin. Agreement between methods doesn't show that they're right.", "quantities": [{"quantity": "the share of sites that aren't at charge +1 with the Fermi level at the conduction edge, before any hop, in %", "methods_and_checks": ["Plane-wave PAW DFT, in periodic amorphous cells of about 72 metal atoms that a learned potential quenched and r²SCAN relaxed. r²SCAN found the structures, and the hybrids are single points there. DD-PBE0 has 1/ε∞ of exact exchange, and HISS is a double range-separated hybrid. \"HSE06, relaxed\" is no single point, but has each structure converged again in HSE06. At each charge DFT relaxed starting structures about the site, and for a full shell that stayed there a learned potential proposed more. The lowest form at the site was taken, which needn't be the lowest in the cell. Where hops were searched, it then settled, step by step, into any lower minimum that it reaches with its electrons kept, either over less than 0.2 eV or, if that minimum is no hop away, by a way no higher than its lowest hop. Values are for the settled form unless they say otherwise. Only forms with the H on metal were searched, and a hydroxyl beside trapped electrons may lie lower. Further electrons count as the defect's if a metal within 4.2 Å of the H has a good share of them, so their trap may be a new bond beside it. Some starts at −1 moved metals or an O by 1 to 3 Å to make room for one, and how fast such a form arises is unknown. The learned potential followed up only the first round of those starts, and only where that gave a new or lower form. A formation energy has the Fermi level at the conduction edge, counts O from ½O₂ and H from ½H₂ at rest, and has Kumagai and Oba's correction for a charge's images. A level (q/q′) is the Fermi level at which those charges tie. Levels are counted from the same method's conduction edge in the perfect cell, with its atoms at rest, so a negative one is in the gap and a positive one in the band. A site that traps nothing in r²SCAN counts as a donor in the hybrids too, in which no search was made. From each method's conduction edge, 29 levels lay on average 0.57 eV higher in r²SCAN than in the RPA with G₀W₀'s edge, and 0.40 higher in HSE06 (19 and 14% of G₀W₀'s gap). DD-PBE0's and HISS's differed from the RPA's by 2 and 5% of it (root mean squares), though their gaps are 17% wider. In a larger sample r²SCAN's offset from the RPA was about 60% greater in Ga₂O₃ than in In-rich films, and HSE06's 35% (from seven and eight levels), so both probably understate a fall in levels with Ga. Shallow forms may ionise in a larger cell, and are commonest in films with little Ga. We found no measured thermodynamic level or formation energy of this defect in an amorphous film, so those and their trends with composition are unchecked. In crystalline ZnO, r²SCAN makes H on an O site a shallow donor, as is observed. Five of hydrogen's harmonic wavenumbers in crystalline ZnO and In₂O₃ were 5.3% from measured ones in r²SCAN (root mean square, with the stretches' anharmonicity taken out), which just misses our bar of 5%. This defect's two were 8% low and 5% high. HSE06's gap of amorphous InGaZnO₄ is 21% under measured ones, and DD-PBE0's and HISS's are 8 to 9% over."], "members": [{"member": "In:Ga:Zn = 1:1:0, cooled at 10 K/ps", "note": "Of 24 sites.", "r²SCAN": 0.0, "HSE06": 4.0, "DD-PBE0": 12.0, "HISS": 8.0}, {"member": "In:Ga:Zn = 1:1:1, cooled at 10 K/ps", "note": "Of 48 sites.", "r²SCAN": 0.0, "HSE06": 0.0, "DD-PBE0": 8.0, "HISS": 6.0}, {"member": "In:Ga:Zn = 1:1:2, cooled at 30 K/ps", "note": "Of 24 sites.", "r²SCAN": 0.0, "HSE06": 0.0, "DD-PBE0": 29.0, "HISS": 17.0}, {"member": "In:Ga:Zn = 1:1:4, cooled at 10 K/ps", "note": "Of 18 sites.", "r²SCAN": 0.0, "HSE06": 0.0, "DD-PBE0": 11.0, "HISS": 6.0}], "agreement": {"margin": 16.0, "all methods": {"on_each_member's_sign": {"agree": 0, "disagree": 0, "too_close_to_tell": 4}, "on_each_pair's_order": {"agree": 0, "disagree": 0, "too_close_to_tell": 6}}, "HSE06 against r²SCAN": {"on_each_member's_sign": {"agree": 0, "disagree": 0, "too_close_to_tell": 4}, "on_each_pair's_order": {"agree": 0, "disagree": 0, "too_close_to_tell": 6}, "mean_difference": 1.0, "mean_absolute_difference_as_percent_of_the_mean_size": null, "mean_absolute_difference_in_changes_between_members_as_percent_of_their_mean_size": null}, "DD-PBE0 against r²SCAN": {"on_each_member's_sign": {"agree": 0, "disagree": 0, "too_close_to_tell": 4}, "on_each_pair's_order": {"agree": 0, "disagree": 0, "too_close_to_tell": 6}, "mean_difference": 15.0, "mean_absolute_difference_as_percent_of_the_mean_size": null, "mean_absolute_difference_in_changes_between_members_as_percent_of_their_mean_size": null}, "HISS against r²SCAN": {"on_each_member's_sign": {"agree": 0, "disagree": 0, "too_close_to_tell": 4}, "on_each_pair's_order": {"agree": 0, "disagree": 0, "too_close_to_tell": 6}, "mean_difference": 9.25, "mean_absolute_difference_as_percent_of_the_mean_size": null, "mean_absolute_difference_in_changes_between_members_as_percent_of_their_mean_size": null}}}, {"quantity": "the mean over sites of the level (+1/−1) from the conduction edge, in eV", "methods_and_checks": ["Plane-wave PAW DFT, in periodic amorphous cells of about 72 metal atoms that a learned potential quenched and r²SCAN relaxed. r²SCAN found the structures, and the hybrids are single points there. DD-PBE0 has 1/ε∞ of exact exchange, and HISS is a double range-separated hybrid. \"HSE06, relaxed\" is no single point, but has each structure converged again in HSE06. At each charge DFT relaxed starting structures about the site, and for a full shell that stayed there a learned potential proposed more. The lowest form at the site was taken, which needn't be the lowest in the cell. Where hops were searched, it then settled, step by step, into any lower minimum that it reaches with its electrons kept, either over less than 0.2 eV or, if that minimum is no hop away, by a way no higher than its lowest hop. Values are for the settled form unless they say otherwise. Only forms with the H on metal were searched, and a hydroxyl beside trapped electrons may lie lower. Further electrons count as the defect's if a metal within 4.2 Å of the H has a good share of them, so their trap may be a new bond beside it. Some starts at −1 moved metals or an O by 1 to 3 Å to make room for one, and how fast such a form arises is unknown. The learned potential followed up only the first round of those starts, and only where that gave a new or lower form. A formation energy has the Fermi level at the conduction edge, counts O from ½O₂ and H from ½H₂ at rest, and has Kumagai and Oba's correction for a charge's images. A level (q/q′) is the Fermi level at which those charges tie. Levels are counted from the same method's conduction edge in the perfect cell, with its atoms at rest, so a negative one is in the gap and a positive one in the band. A site that has no such form, as one that traps nothing, has no value. Two sites of a cell that give the same values, as where they lead to one form, count once. The methods share their sites, so they can agree on a difference that is only the sites' scatter, and the margin is only about one standard error of a difference. From each method's conduction edge, 29 levels lay on average 0.57 eV higher in r²SCAN than in the RPA with G₀W₀'s edge, and 0.40 higher in HSE06 (19 and 14% of G₀W₀'s gap). DD-PBE0's and HISS's differed from the RPA's by 2 and 5% of it (root mean squares), though their gaps are 17% wider. In a larger sample r²SCAN's offset from the RPA was about 60% greater in Ga₂O₃ than in In-rich films, and HSE06's 35% (from seven and eight levels), so both probably understate a fall in levels with Ga. Shallow forms may ionise in a larger cell, and are commonest in films with little Ga. We found no measured thermodynamic level or formation energy of this defect in an amorphous film, so those and their trends with composition are unchecked. In crystalline ZnO, r²SCAN makes H on an O site a shallow donor, as is observed. Five of hydrogen's harmonic wavenumbers in crystalline ZnO and In₂O₃ were 5.3% from measured ones in r²SCAN (root mean square, with the stretches' anharmonicity taken out), which just misses our bar of 5%. This defect's two were 8% low and 5% high. HSE06's gap of amorphous InGaZnO₄ is 21% under measured ones, and DD-PBE0's and HISS's are 8 to 9% over."], "members": [{"member": "In:Ga:Zn = 1:1:0, cooled at 10 K/ps", "note": "Over 23 of 24 sites, with a standard error of about 0.05. At 9 of those 23 sites it rests on a form that is shallow in r²SCAN, with a filled level over the conduction edge or within 0.3 eV of it, and half or more of such forms ionised in a larger cell.", "r²SCAN": 0.84, "HSE06": 0.66, "DD-PBE0": 0.28, "HISS": 0.38, "HSE06, relaxed": 0.62}, {"member": "In:Ga:Zn = 1:1:1, cooled at 10 K/ps", "note": "Over 46 of 48 sites, with a standard error of about 0.04. At 24 of those 46 sites it rests on a form that is shallow in r²SCAN, with a filled level over the conduction edge or within 0.3 eV of it, and half or more of such forms ionised in a larger cell.", "r²SCAN": 0.88, "HSE06": 0.69, "DD-PBE0": 0.3, "HISS": 0.42, "HSE06, relaxed": 0.65}, {"member": "In:Ga:Zn = 1:1:2, cooled at 30 K/ps", "note": "Over 22 of 24 sites, with a standard error of about 0.05. At 1 of the film's sites the form at charge −1 lies over 1 eV above another trap that its search found, and such sites raise the mean. At 10 of those 22 sites it rests on a form that is shallow in r²SCAN, with a filled level over the conduction edge or within 0.3 eV of it, and half or more of such forms ionised in a larger cell.", "r²SCAN": 0.73, "HSE06": 0.52, "DD-PBE0": 0.12, "HISS": 0.25, "HSE06, relaxed": 0.49}, {"member": "In:Ga:Zn = 1:1:4, cooled at 10 K/ps", "note": "Over 18 of 18 sites, with a standard error of about 0.05. At 1 of the film's sites the form at charge −1 lies over 1 eV above another trap that its search found, and such sites raise the mean. At 10 of those 18 sites it rests on a form that is shallow in r²SCAN, with a filled level over the conduction edge or within 0.3 eV of it, and half or more of such forms ionised in a larger cell.", "r²SCAN": 0.85, "HSE06": 0.65, "DD-PBE0": 0.27, "HISS": 0.38, "HSE06, relaxed": 0.62}], "agreement": {"margin": 0.08, "all methods": {"on_each_member's_sign": {"agree": 4, "disagree": 0}, "on_each_pair's_order": {"agree": 3, "disagree": 0, "too_close_to_tell": 3}}, "HSE06 against r²SCAN": {"on_each_member's_sign": {"agree": 4, "disagree": 0}, "on_each_pair's_order": {"agree": 3, "disagree": 0, "too_close_to_tell": 3}, "mean_difference": -0.195, "mean_absolute_difference_as_percent_of_the_mean_size": 23.6, "mean_absolute_difference_in_changes_between_members_as_percent_of_their_mean_size": null}, "DD-PBE0 against r²SCAN": {"on_each_member's_sign": {"agree": 4, "disagree": 0}, "on_each_pair's_order": {"agree": 3, "disagree": 0, "too_close_to_tell": 3}, "mean_difference": -0.583, "mean_absolute_difference_as_percent_of_the_mean_size": 70.6, "mean_absolute_difference_in_changes_between_members_as_percent_of_their_mean_size": null}, "HISS against r²SCAN": {"on_each_member's_sign": {"agree": 4, "disagree": 0}, "on_each_pair's_order": {"agree": 3, "disagree": 0, "too_close_to_tell": 3}, "mean_difference": -0.467, "mean_absolute_difference_as_percent_of_the_mean_size": 56.7, "mean_absolute_difference_in_changes_between_members_as_percent_of_their_mean_size": null}, "HSE06, relaxed against r²SCAN": {"on_each_member's_sign": {"agree": 4, "disagree": 0}, "on_each_pair's_order": {"agree": 3, "disagree": 0, "too_close_to_tell": 3}, "mean_difference": -0.23, "mean_absolute_difference_as_percent_of_the_mean_size": 27.9, "mean_absolute_difference_in_changes_between_members_as_percent_of_their_mean_size": null}}}, {"quantity": "the mean over sites of the level (+1/−1) from the conduction edge once each charge has made the most downhill of its lowest few hops, if any, in eV", "methods_and_checks": ["Plane-wave PAW DFT, in periodic amorphous cells of about 72 metal atoms that a learned potential quenched and r²SCAN relaxed. r²SCAN found the structures, and the hybrids are single points there. DD-PBE0 has 1/ε∞ of exact exchange, and HISS is a double range-separated hybrid. \"HSE06, relaxed\" is no single point, but has each structure converged again in HSE06. At each charge DFT relaxed starting structures about the site, and for a full shell that stayed there a learned potential proposed more. The lowest form at the site was taken, which needn't be the lowest in the cell. Where hops were searched, it then settled, step by step, into any lower minimum that it reaches with its electrons kept, either over less than 0.2 eV or, if that minimum is no hop away, by a way no higher than its lowest hop. Values are for the settled form unless they say otherwise. Only forms with the H on metal were searched, and a hydroxyl beside trapped electrons may lie lower. Further electrons count as the defect's if a metal within 4.2 Å of the H has a good share of them, so their trap may be a new bond beside it. Some starts at −1 moved metals or an O by 1 to 3 Å to make room for one, and how fast such a form arises is unknown. The learned potential followed up only the first round of those starts, and only where that gave a new or lower form. A formation energy has the Fermi level at the conduction edge, counts O from ½O₂ and H from ½H₂ at rest, and has Kumagai and Oba's correction for a charge's images. A level (q/q′) is the Fermi level at which those charges tie. Levels are counted from the same method's conduction edge in the perfect cell, with its atoms at rest, so a negative one is in the gap and a positive one in the band. A site that has no such form, as one that traps nothing, has no value. Two sites of a cell that give the same values, as where they lead to one form, count once. The methods share their sites, so they can agree on a difference that is only the sites' scatter, and the margin is only about one standard error of a difference. From each method's conduction edge, 29 levels lay on average 0.57 eV higher in r²SCAN than in the RPA with G₀W₀'s edge, and 0.40 higher in HSE06 (19 and 14% of G₀W₀'s gap). DD-PBE0's and HISS's differed from the RPA's by 2 and 5% of it (root mean squares), though their gaps are 17% wider. In a larger sample r²SCAN's offset from the RPA was about 60% greater in Ga₂O₃ than in In-rich films, and HSE06's 35% (from seven and eight levels), so both probably understate a fall in levels with Ga. Shallow forms may ionise in a larger cell, and are commonest in films with little Ga. We found no measured thermodynamic level or formation energy of this defect in an amorphous film, so those and their trends with composition are unchecked. In crystalline ZnO, r²SCAN makes H on an O site a shallow donor, as is observed. Five of hydrogen's harmonic wavenumbers in crystalline ZnO and In₂O₃ were 5.3% from measured ones in r²SCAN (root mean square, with the stretches' anharmonicity taken out), which just misses our bar of 5%. This defect's two were 8% low and 5% high. HSE06's gap of amorphous InGaZnO₄ is 21% under measured ones, and DD-PBE0's and HISS's are 8 to 9% over."], "members": [{"member": "In:Ga:Zn = 1:1:0, cooled at 10 K/ps", "note": "Over 23 of 24 sites, with a standard error of about 0.05. At 9 of those 23 sites it rests on a form that is shallow in r²SCAN, with a filled level over the conduction edge or within 0.3 eV of it, and half or more of such forms ionised in a larger cell.", "r²SCAN": 0.94, "HSE06": 0.79, "DD-PBE0": 0.4, "HISS": 0.47, "HSE06, relaxed": 0.74}, {"member": "In:Ga:Zn = 1:1:1, cooled at 10 K/ps", "note": "Over 45 of 48 sites, with a standard error of about 0.04. At 23 of those 45 sites it rests on a form that is shallow in r²SCAN, with a filled level over the conduction edge or within 0.3 eV of it, and half or more of such forms ionised in a larger cell.", "r²SCAN": 0.95, "HSE06": 0.76, "DD-PBE0": 0.37, "HISS": 0.47, "HSE06, relaxed": 0.73}, {"member": "In:Ga:Zn = 1:1:2, cooled at 30 K/ps", "note": "Over 21 of 24 sites, with a standard error of about 0.05. At 1 of the film's sites the form at charge −1 lies over 1 eV above another trap that its search found, and such sites raise the mean. At 10 of those 21 sites it rests on a form that is shallow in r²SCAN, with a filled level over the conduction edge or within 0.3 eV of it, and half or more of such forms ionised in a larger cell.", "r²SCAN": 0.85, "HSE06": 0.67, "DD-PBE0": 0.26, "HISS": 0.35, "HSE06, relaxed": 0.63}, {"member": "In:Ga:Zn = 1:1:4, cooled at 10 K/ps", "note": "Over 18 of 18 sites, with a standard error of about 0.05. At 1 of the film's sites the form at charge −1 lies over 1 eV above another trap that its search found, and such sites raise the mean. At 10 of those 18 sites it rests on a form that is shallow in r²SCAN, with a filled level over the conduction edge or within 0.3 eV of it, and half or more of such forms ionised in a larger cell.", "r²SCAN": 0.91, "HSE06": 0.72, "DD-PBE0": 0.35, "HISS": 0.44, "HSE06, relaxed": 0.69}], "agreement": {"margin": 0.07, "all methods": {"on_each_member's_sign": {"agree": 4, "disagree": 0}, "on_each_pair's_order": {"agree": 2, "disagree": 0, "too_close_to_tell": 4}}, "HSE06 against r²SCAN": {"on_each_member's_sign": {"agree": 4, "disagree": 0}, "on_each_pair's_order": {"agree": 2, "disagree": 0, "too_close_to_tell": 4}, "mean_difference": -0.177, "mean_absolute_difference_as_percent_of_the_mean_size": 19.5, "mean_absolute_difference_in_changes_between_members_as_percent_of_their_mean_size": null}, "DD-PBE0 against r²SCAN": {"on_each_member's_sign": {"agree": 4, "disagree": 0}, "on_each_pair's_order": {"agree": 2, "disagree": 0, "too_close_to_tell": 4}, "mean_difference": -0.568, "mean_absolute_difference_as_percent_of_the_mean_size": 62.2, "mean_absolute_difference_in_changes_between_members_as_percent_of_their_mean_size": null}, "HISS against r²SCAN": {"on_each_member's_sign": {"agree": 4, "disagree": 0}, "on_each_pair's_order": {"agree": 2, "disagree": 0, "too_close_to_tell": 4}, "mean_difference": -0.48, "mean_absolute_difference_as_percent_of_the_mean_size": 52.6, "mean_absolute_difference_in_changes_between_members_as_percent_of_their_mean_size": null}, "HSE06, relaxed against r²SCAN": {"on_each_member's_sign": {"agree": 4, "disagree": 0}, "on_each_pair's_order": {"agree": 2, "disagree": 0, "too_close_to_tell": 4}, "mean_difference": -0.215, "mean_absolute_difference_as_percent_of_the_mean_size": 23.6, "mean_absolute_difference_in_changes_between_members_as_percent_of_their_mean_size": null}}}, {"quantity": "the mean over sites of the formation energy at charge +1, in eV", "methods_and_checks": ["Plane-wave PAW DFT, in periodic amorphous cells of about 72 metal atoms that a learned potential quenched and r²SCAN relaxed. r²SCAN found the structures, and the hybrids are single points there. DD-PBE0 has 1/ε∞ of exact exchange, and HISS is a double range-separated hybrid. \"HSE06, relaxed\" is no single point, but has each structure converged again in HSE06. At each charge DFT relaxed starting structures about the site, and for a full shell that stayed there a learned potential proposed more. The lowest form at the site was taken, which needn't be the lowest in the cell. Where hops were searched, it then settled, step by step, into any lower minimum that it reaches with its electrons kept, either over less than 0.2 eV or, if that minimum is no hop away, by a way no higher than its lowest hop. Values are for the settled form unless they say otherwise. Only forms with the H on metal were searched, and a hydroxyl beside trapped electrons may lie lower. Further electrons count as the defect's if a metal within 4.2 Å of the H has a good share of them, so their trap may be a new bond beside it. Some starts at −1 moved metals or an O by 1 to 3 Å to make room for one, and how fast such a form arises is unknown. The learned potential followed up only the first round of those starts, and only where that gave a new or lower form. A formation energy has the Fermi level at the conduction edge, counts O from ½O₂ and H from ½H₂ at rest, and has Kumagai and Oba's correction for a charge's images. A level (q/q′) is the Fermi level at which those charges tie. Levels are counted from the same method's conduction edge in the perfect cell, with its atoms at rest, so a negative one is in the gap and a positive one in the band. A site that has no such form, as one that traps nothing, has no value. Two sites of a cell that give the same values, as where they lead to one form, count once. The methods share their sites, so they can agree on a difference that is only the sites' scatter, and the margin is only about one standard error of a difference. From each method's conduction edge, 29 levels lay on average 0.57 eV higher in r²SCAN than in the RPA with G₀W₀'s edge, and 0.40 higher in HSE06 (19 and 14% of G₀W₀'s gap). DD-PBE0's and HISS's differed from the RPA's by 2 and 5% of it (root mean squares), though their gaps are 17% wider. In a larger sample r²SCAN's offset from the RPA was about 60% greater in Ga₂O₃ than in In-rich films, and HSE06's 35% (from seven and eight levels), so both probably understate a fall in levels with Ga. Shallow forms may ionise in a larger cell, and are commonest in films with little Ga. We found no measured thermodynamic level or formation energy of this defect in an amorphous film, so those and their trends with composition are unchecked. In crystalline ZnO, r²SCAN makes H on an O site a shallow donor, as is observed. Five of hydrogen's harmonic wavenumbers in crystalline ZnO and In₂O₃ were 5.3% from measured ones in r²SCAN (root mean square, with the stretches' anharmonicity taken out), which just misses our bar of 5%. This defect's two were 8% low and 5% high. HSE06's gap of amorphous InGaZnO₄ is 21% under measured ones, and DD-PBE0's and HISS's are 8 to 9% over."], "members": [{"member": "In:Ga:Zn = 1:1:0, cooled at 10 K/ps", "note": "Over 23 of 24 sites, with a standard error of about 0.08.", "r²SCAN": 3.22, "HSE06": 3.25, "DD-PBE0": 3.67, "HISS": 3.88, "HSE06, relaxed": 3.28}, {"member": "In:Ga:Zn = 1:1:1, cooled at 10 K/ps", "note": "Over 46 of 48 sites, with a standard error of about 0.05.", "r²SCAN": 3.04, "HSE06": 3.08, "DD-PBE0": 3.51, "HISS": 3.67, "HSE06, relaxed": 3.11}, {"member": "In:Ga:Zn = 1:1:2, cooled at 30 K/ps", "note": "Over 24 of 24 sites, with a standard error of about 0.08.", "r²SCAN": 3.08, "HSE06": 3.16, "DD-PBE0": 3.61, "HISS": 3.79, "HSE06, relaxed": 3.19}, {"member": "In:Ga:Zn = 1:1:4, cooled at 10 K/ps", "note": "Over 18 of 18 sites, with a standard error of about 0.08.", "r²SCAN": 3.07, "HSE06": 3.16, "DD-PBE0": 3.57, "HISS": 3.77, "HSE06, relaxed": 3.18}], "agreement": {"margin": 0.12, "all methods": {"on_each_member's_sign": {"agree": 4, "disagree": 0}, "on_each_pair's_order": {"agree": 1, "disagree": 0, "too_close_to_tell": 5}}, "HSE06 against r²SCAN": {"on_each_member's_sign": {"agree": 4, "disagree": 0}, "on_each_pair's_order": {"agree": 1, "disagree": 0, "too_close_to_tell": 5}, "mean_difference": 0.06, "mean_absolute_difference_as_percent_of_the_mean_size": 1.9, "mean_absolute_difference_in_changes_between_members_as_percent_of_their_mean_size": null}, "DD-PBE0 against r²SCAN": {"on_each_member's_sign": {"agree": 4, "disagree": 0}, "on_each_pair's_order": {"agree": 1, "disagree": 0, "too_close_to_tell": 5}, "mean_difference": 0.487, "mean_absolute_difference_as_percent_of_the_mean_size": 15.7, "mean_absolute_difference_in_changes_between_members_as_percent_of_their_mean_size": null}, "HISS against r²SCAN": {"on_each_member's_sign": {"agree": 4, "disagree": 0}, "on_each_pair's_order": {"agree": 1, "disagree": 0, "too_close_to_tell": 5}, "mean_difference": 0.675, "mean_absolute_difference_as_percent_of_the_mean_size": 21.8, "mean_absolute_difference_in_changes_between_members_as_percent_of_their_mean_size": null}, "HSE06, relaxed against r²SCAN": {"on_each_member's_sign": {"agree": 4, "disagree": 0}, "on_each_pair's_order": {"agree": 1, "disagree": 0, "too_close_to_tell": 5}, "mean_difference": 0.0875, "mean_absolute_difference_as_percent_of_the_mean_size": 2.8, "mean_absolute_difference_in_changes_between_members_as_percent_of_their_mean_size": null}}}, {"quantity": "the mean over sites of the formation energy at charge −1, in eV", "methods_and_checks": ["Plane-wave PAW DFT, in periodic amorphous cells of about 72 metal atoms that a learned potential quenched and r²SCAN relaxed. r²SCAN found the structures, and the hybrids are single points there. DD-PBE0 has 1/ε∞ of exact exchange, and HISS is a double range-separated hybrid. \"HSE06, relaxed\" is no single point, but has each structure converged again in HSE06. At each charge DFT relaxed starting structures about the site, and for a full shell that stayed there a learned potential proposed more. The lowest form at the site was taken, which needn't be the lowest in the cell. Where hops were searched, it then settled, step by step, into any lower minimum that it reaches with its electrons kept, either over less than 0.2 eV or, if that minimum is no hop away, by a way no higher than its lowest hop. Values are for the settled form unless they say otherwise. Only forms with the H on metal were searched, and a hydroxyl beside trapped electrons may lie lower. Further electrons count as the defect's if a metal within 4.2 Å of the H has a good share of them, so their trap may be a new bond beside it. Some starts at −1 moved metals or an O by 1 to 3 Å to make room for one, and how fast such a form arises is unknown. The learned potential followed up only the first round of those starts, and only where that gave a new or lower form. A formation energy has the Fermi level at the conduction edge, counts O from ½O₂ and H from ½H₂ at rest, and has Kumagai and Oba's correction for a charge's images. A level (q/q′) is the Fermi level at which those charges tie. Levels are counted from the same method's conduction edge in the perfect cell, with its atoms at rest, so a negative one is in the gap and a positive one in the band. A site that has no such form, as one that traps nothing, has no value. Two sites of a cell that give the same values, as where they lead to one form, count once. The methods share their sites, so they can agree on a difference that is only the sites' scatter, and the margin is only about one standard error of a difference. From each method's conduction edge, 29 levels lay on average 0.57 eV higher in r²SCAN than in the RPA with G₀W₀'s edge, and 0.40 higher in HSE06 (19 and 14% of G₀W₀'s gap). DD-PBE0's and HISS's differed from the RPA's by 2 and 5% of it (root mean squares), though their gaps are 17% wider. In a larger sample r²SCAN's offset from the RPA was about 60% greater in Ga₂O₃ than in In-rich films, and HSE06's 35% (from seven and eight levels), so both probably understate a fall in levels with Ga. Shallow forms may ionise in a larger cell, and are commonest in films with little Ga. We found no measured thermodynamic level or formation energy of this defect in an amorphous film, so those and their trends with composition are unchecked. In crystalline ZnO, r²SCAN makes H on an O site a shallow donor, as is observed. Five of hydrogen's harmonic wavenumbers in crystalline ZnO and In₂O₃ were 5.3% from measured ones in r²SCAN (root mean square, with the stretches' anharmonicity taken out), which just misses our bar of 5%. This defect's two were 8% low and 5% high. HSE06's gap of amorphous InGaZnO₄ is 21% under measured ones, and DD-PBE0's and HISS's are 8 to 9% over."], "members": [{"member": "In:Ga:Zn = 1:1:0, cooled at 10 K/ps", "note": "Over 24 of 24 sites, with a standard error of about 0.08. At 10 of those 24 sites it rests on a form that is shallow in r²SCAN, with a filled level over the conduction edge or within 0.3 eV of it, and half or more of such forms ionised in a larger cell.", "r²SCAN": 4.91, "HSE06": 4.59, "DD-PBE0": 4.24, "HISS": 4.66, "HSE06, relaxed": 4.53}, {"member": "In:Ga:Zn = 1:1:1, cooled at 10 K/ps", "note": "Over 47 of 48 sites, with a standard error of about 0.07. At 25 of those 47 sites it rests on a form that is shallow in r²SCAN, with a filled level over the conduction edge or within 0.3 eV of it, and half or more of such forms ionised in a larger cell.", "r²SCAN": 4.81, "HSE06": 4.46, "DD-PBE0": 4.11, "HISS": 4.51, "HSE06, relaxed": 4.42}, {"member": "In:Ga:Zn = 1:1:2, cooled at 30 K/ps", "note": "Over 22 of 24 sites, with a standard error of about 0.11. At 1 of the film's sites the form at charge −1 lies over 1 eV above another trap that its search found, and such sites raise the mean. At 10 of those 22 sites it rests on a form that is shallow in r²SCAN, with a filled level over the conduction edge or within 0.3 eV of it, and half or more of such forms ionised in a larger cell.", "r²SCAN": 4.56, "HSE06": 4.23, "DD-PBE0": 3.88, "HISS": 4.31, "HSE06, relaxed": 4.19}, {"member": "In:Ga:Zn = 1:1:4, cooled at 10 K/ps", "note": "Over 18 of 18 sites, with a standard error of about 0.09. At 1 of the film's sites the form at charge −1 lies over 1 eV above another trap that its search found, and such sites raise the mean. At 10 of those 18 sites it rests on a form that is shallow in r²SCAN, with a filled level over the conduction edge or within 0.3 eV of it, and half or more of such forms ionised in a larger cell.", "r²SCAN": 4.77, "HSE06": 4.45, "DD-PBE0": 4.12, "HISS": 4.53, "HSE06, relaxed": 4.42}], "agreement": {"margin": 0.15, "all methods": {"on_each_member's_sign": {"agree": 4, "disagree": 0}, "on_each_pair's_order": {"agree": 3, "disagree": 0, "too_close_to_tell": 3}}, "HSE06 against r²SCAN": {"on_each_member's_sign": {"agree": 4, "disagree": 0}, "on_each_pair's_order": {"agree": 3, "disagree": 0, "too_close_to_tell": 3}, "mean_difference": -0.33, "mean_absolute_difference_as_percent_of_the_mean_size": 6.9, "mean_absolute_difference_in_changes_between_members_as_percent_of_their_mean_size": 9.2}, "DD-PBE0 against r²SCAN": {"on_each_member's_sign": {"agree": 4, "disagree": 0}, "on_each_pair's_order": {"agree": 3, "disagree": 0, "too_close_to_tell": 3}, "mean_difference": -0.675, "mean_absolute_difference_as_percent_of_the_mean_size": 14.2, "mean_absolute_difference_in_changes_between_members_as_percent_of_their_mean_size": 14.7}, "HISS against r²SCAN": {"on_each_member's_sign": {"agree": 4, "disagree": 0}, "on_each_pair's_order": {"agree": 3, "disagree": 0, "too_close_to_tell": 3}, "mean_difference": -0.26, "mean_absolute_difference_as_percent_of_the_mean_size": 5.5, "mean_absolute_difference_in_changes_between_members_as_percent_of_their_mean_size": 16.5}, "HSE06, relaxed against r²SCAN": {"on_each_member's_sign": {"agree": 4, "disagree": 0}, "on_each_pair's_order": {"agree": 3, "disagree": 0, "too_close_to_tell": 3}, "mean_difference": -0.372, "mean_absolute_difference_as_percent_of_the_mean_size": 7.8, "mean_absolute_difference_in_changes_between_members_as_percent_of_their_mean_size": 11.9}}}, {"quantity": "the mean over sites of the trapped electrons' Kohn–Sham level, where it's the highest filled one, at charge −1, from the conduction edge, in eV", "methods_and_checks": ["Plane-wave PAW DFT, in periodic amorphous cells of about 72 metal atoms that a learned potential quenched and r²SCAN relaxed. r²SCAN found the structures, and the hybrids are single points there. DD-PBE0 has 1/ε∞ of exact exchange, and HISS is a double range-separated hybrid. \"HSE06, relaxed\" is no single point, but has each structure converged again in HSE06. At each charge DFT relaxed starting structures about the site, and for a full shell that stayed there a learned potential proposed more. The lowest form at the site was taken, which needn't be the lowest in the cell. Where hops were searched, it then settled, step by step, into any lower minimum that it reaches with its electrons kept, either over less than 0.2 eV or, if that minimum is no hop away, by a way no higher than its lowest hop. Values are for the settled form unless they say otherwise. Only forms with the H on metal were searched, and a hydroxyl beside trapped electrons may lie lower. Further electrons count as the defect's if a metal within 4.2 Å of the H has a good share of them, so their trap may be a new bond beside it. Some starts at −1 moved metals or an O by 1 to 3 Å to make room for one, and how fast such a form arises is unknown. The learned potential followed up only the first round of those starts, and only where that gave a new or lower form. A formation energy has the Fermi level at the conduction edge, counts O from ½O₂ and H from ½H₂ at rest, and has Kumagai and Oba's correction for a charge's images. A level (q/q′) is the Fermi level at which those charges tie. Levels are counted from the same method's conduction edge in the perfect cell, with its atoms at rest, so a negative one is in the gap and a positive one in the band. A site that has no such form, as one that traps nothing, has no value. Two sites of a cell that give the same values, as where they lead to one form, count once. The methods share their sites, so they can agree on a difference that is only the sites' scatter, and the margin is only about one standard error of a difference. From each method's conduction edge, 29 levels lay on average 0.57 eV higher in r²SCAN than in the RPA with G₀W₀'s edge, and 0.40 higher in HSE06 (19 and 14% of G₀W₀'s gap). DD-PBE0's and HISS's differed from the RPA's by 2 and 5% of it (root mean squares), though their gaps are 17% wider. In a larger sample r²SCAN's offset from the RPA was about 60% greater in Ga₂O₃ than in In-rich films, and HSE06's 35% (from seven and eight levels), so both probably understate a fall in levels with Ga. Shallow forms may ionise in a larger cell, and are commonest in films with little Ga. We found no measured thermodynamic level or formation energy of this defect in an amorphous film, so those and their trends with composition are unchecked. In crystalline ZnO, r²SCAN makes H on an O site a shallow donor, as is observed. Five of hydrogen's harmonic wavenumbers in crystalline ZnO and In₂O₃ were 5.3% from measured ones in r²SCAN (root mean square, with the stretches' anharmonicity taken out), which just misses our bar of 5%. This defect's two were 8% low and 5% high. HSE06's gap of amorphous InGaZnO₄ is 21% under measured ones, and DD-PBE0's and HISS's are 8 to 9% over."], "members": [{"member": "In:Ga:Zn = 1:1:0, cooled at 10 K/ps", "note": "Over 24 of 24 sites, with a standard error of about 0.10. It leaves out any site whose level is buried in the valence band in one of these methods, and so may be too shallow. At 10 of those 24 sites it rests on a form that is shallow in r²SCAN, with a filled level over the conduction edge or within 0.3 eV of it, and half or more of such forms ionised in a larger cell.", "r²SCAN": -0.39, "HSE06": -0.96, "DD-PBE0": -1.79, "HISS": -1.49, "HSE06, relaxed": -1.08}, {"member": "In:Ga:Zn = 1:1:1, cooled at 10 K/ps", "note": "Over 46 of 48 sites, with a standard error of about 0.06. It leaves out any site whose level is buried in the valence band in one of these methods, and so may be too shallow. At 25 of those 46 sites it rests on a form that is shallow in r²SCAN, with a filled level over the conduction edge or within 0.3 eV of it, and half or more of such forms ionised in a larger cell.", "r²SCAN": -0.3, "HSE06": -0.9, "DD-PBE0": -1.74, "HISS": -1.41, "HSE06, relaxed": -0.98}, {"member": "In:Ga:Zn = 1:1:2, cooled at 30 K/ps", "note": "Over 22 of 24 sites, with a standard error of about 0.07. It leaves out any site whose level is buried in the valence band in one of these methods, and so may be too shallow. At 10 of those 22 sites it rests on a form that is shallow in r²SCAN, with a filled level over the conduction edge or within 0.3 eV of it, and half or more of such forms ionised in a larger cell.", "r²SCAN": -0.34, "HSE06": -1.0, "DD-PBE0": -1.88, "HISS": -1.53, "HSE06, relaxed": -1.04}, {"member": "In:Ga:Zn = 1:1:4, cooled at 10 K/ps", "note": "Over 18 of 18 sites, with a standard error of about 0.10. It leaves out any site whose level is buried in the valence band in one of these methods, and so may be too shallow. At 10 of those 18 sites it rests on a form that is shallow in r²SCAN, with a filled level over the conduction edge or within 0.3 eV of it, and half or more of such forms ionised in a larger cell.", "r²SCAN": -0.21, "HSE06": -0.86, "DD-PBE0": -1.68, "HISS": -1.38, "HSE06, relaxed": -0.91}], "agreement": {"margin": 0.15, "all methods": {"on_each_member's_sign": {"agree": 4, "disagree": 0}, "on_each_pair's_order": {"agree": 0, "disagree": 0, "too_close_to_tell": 6}}, "HSE06 against r²SCAN": {"on_each_member's_sign": {"agree": 4, "disagree": 0}, "on_each_pair's_order": {"agree": 0, "disagree": 0, "too_close_to_tell": 6}, "mean_difference": -0.62, "mean_absolute_difference_as_percent_of_the_mean_size": 200.0, "mean_absolute_difference_in_changes_between_members_as_percent_of_their_mean_size": null}, "DD-PBE0 against r²SCAN": {"on_each_member's_sign": {"agree": 4, "disagree": 0}, "on_each_pair's_order": {"agree": 0, "disagree": 0, "too_close_to_tell": 6}, "mean_difference": -1.46, "mean_absolute_difference_as_percent_of_the_mean_size": 471.8, "mean_absolute_difference_in_changes_between_members_as_percent_of_their_mean_size": null}, "HISS against r²SCAN": {"on_each_member's_sign": {"agree": 4, "disagree": 0}, "on_each_pair's_order": {"agree": 0, "disagree": 0, "too_close_to_tell": 6}, "mean_difference": -1.14, "mean_absolute_difference_as_percent_of_the_mean_size": 368.5, "mean_absolute_difference_in_changes_between_members_as_percent_of_their_mean_size": null}, "HSE06, relaxed against r²SCAN": {"on_each_member's_sign": {"agree": 4, "disagree": 0}, "on_each_pair's_order": {"agree": 1, "disagree": 0, "too_close_to_tell": 5}, "mean_difference": -0.693, "mean_absolute_difference_as_percent_of_the_mean_size": 223.4, "mean_absolute_difference_in_changes_between_members_as_percent_of_their_mean_size": null}}}, {"quantity": "the mean over sites of the energy of filling the same site's vacancy from H₂, from charge 0 to +1, for each H and with electrons at the conduction edge, in eV", "methods_and_checks": ["Plane-wave PAW DFT, in periodic amorphous cells of about 72 metal atoms that a learned potential quenched and r²SCAN relaxed. r²SCAN found the structures, and the hybrids are single points there. DD-PBE0 has 1/ε∞ of exact exchange, and HISS is a double range-separated hybrid. \"HSE06, relaxed\" is no single point, but has each structure converged again in HSE06. At each charge DFT relaxed starting structures about the site, and for a full shell that stayed there a learned potential proposed more. The lowest form at the site was taken, which needn't be the lowest in the cell. Where hops were searched, it then settled, step by step, into any lower minimum that it reaches with its electrons kept, either over less than 0.2 eV or, if that minimum is no hop away, by a way no higher than its lowest hop. Values are for the settled form unless they say otherwise. Only forms with the H on metal were searched, and a hydroxyl beside trapped electrons may lie lower. Further electrons count as the defect's if a metal within 4.2 Å of the H has a good share of them, so their trap may be a new bond beside it. Some starts at −1 moved metals or an O by 1 to 3 Å to make room for one, and how fast such a form arises is unknown. The learned potential followed up only the first round of those starts, and only where that gave a new or lower form. A formation energy has the Fermi level at the conduction edge, counts O from ½O₂ and H from ½H₂ at rest, and has Kumagai and Oba's correction for a charge's images. A level (q/q′) is the Fermi level at which those charges tie. Levels are counted from the same method's conduction edge in the perfect cell, with its atoms at rest, so a negative one is in the gap and a positive one in the band. A site that has no such form, as one that traps nothing, has no value. Two sites of a cell that give the same values, as where they lead to one form, count once. The methods share their sites, so they can agree on a difference that is only the sites' scatter, and the margin is only about one standard error of a difference. From each method's conduction edge, 29 levels lay on average 0.57 eV higher in r²SCAN than in the RPA with G₀W₀'s edge, and 0.40 higher in HSE06 (19 and 14% of G₀W₀'s gap). DD-PBE0's and HISS's differed from the RPA's by 2 and 5% of it (root mean squares), though their gaps are 17% wider. In a larger sample r²SCAN's offset from the RPA was about 60% greater in Ga₂O₃ than in In-rich films, and HSE06's 35% (from seven and eight levels), so both probably understate a fall in levels with Ga. Shallow forms may ionise in a larger cell, and are commonest in films with little Ga. We found no measured thermodynamic level or formation energy of this defect in an amorphous film, so those and their trends with composition are unchecked. In crystalline ZnO, r²SCAN makes H on an O site a shallow donor, as is observed. Five of hydrogen's harmonic wavenumbers in crystalline ZnO and In₂O₃ were 5.3% from measured ones in r²SCAN (root mean square, with the stretches' anharmonicity taken out), which just misses our bar of 5%. This defect's two were 8% low and 5% high. HSE06's gap of amorphous InGaZnO₄ is 21% under measured ones, and DD-PBE0's and HISS's are 8 to 9% over."], "members": [{"member": "In:Ga:Zn = 1:1:0, cooled at 10 K/ps", "note": "Over 20 of 24 sites, with a standard error of about 0.10.", "r²SCAN": -0.47, "HSE06": -0.26, "DD-PBE0": 0.09, "HISS": -0.12, "HSE06, relaxed": -0.22}, {"member": "In:Ga:Zn = 1:1:1, cooled at 10 K/ps", "note": "Over 43 of 48 sites, with a standard error of about 0.06.", "r²SCAN": -0.74, "HSE06": -0.52, "DD-PBE0": -0.16, "HISS": -0.39, "HSE06, relaxed": -0.49}, {"member": "In:Ga:Zn = 1:1:2, cooled at 30 K/ps", "note": "Over 22 of 24 sites, with a standard error of about 0.08.", "r²SCAN": -0.48, "HSE06": -0.23, "DD-PBE0": 0.15, "HISS": -0.05, "HSE06, relaxed": -0.2}, {"member": "In:Ga:Zn = 1:1:4, cooled at 10 K/ps", "note": "Over 14 of 18 sites, with a standard error of about 0.06.", "r²SCAN": -0.54, "HSE06": -0.29, "DD-PBE0": 0.06, "HISS": -0.16, "HSE06, relaxed": -0.27}], "agreement": {"margin": 0.13, "all methods": {"on_each_member's_sign": {"agree": 1, "disagree": 1, "too_close_to_tell": 2}, "on_each_pair's_order": {"agree": 3, "disagree": 0, "too_close_to_tell": 3}}, "HSE06 against r²SCAN": {"on_each_member's_sign": {"agree": 4, "disagree": 0}, "on_each_pair's_order": {"agree": 3, "disagree": 0, "too_close_to_tell": 3}, "mean_difference": 0.232, "mean_absolute_difference_as_percent_of_the_mean_size": 41.7, "mean_absolute_difference_in_changes_between_members_as_percent_of_their_mean_size": 17.2}, "DD-PBE0 against r²SCAN": {"on_each_member's_sign": {"agree": 1, "disagree": 1, "too_close_to_tell": 2}, "on_each_pair's_order": {"agree": 3, "disagree": 0, "too_close_to_tell": 3}, "mean_difference": 0.593, "mean_absolute_difference_as_percent_of_the_mean_size": 106.3, "mean_absolute_difference_in_changes_between_members_as_percent_of_their_mean_size": 26.4}, "HISS against r²SCAN": {"on_each_member's_sign": {"agree": 2, "disagree": 0, "too_close_to_tell": 2}, "on_each_pair's_order": {"agree": 3, "disagree": 0, "too_close_to_tell": 3}, "mean_difference": 0.378, "mean_absolute_difference_as_percent_of_the_mean_size": 67.7, "mean_absolute_difference_in_changes_between_members_as_percent_of_their_mean_size": 31.0}, "HSE06, relaxed against r²SCAN": {"on_each_member's_sign": {"agree": 4, "disagree": 0}, "on_each_pair's_order": {"agree": 3, "disagree": 0, "too_close_to_tell": 3}, "mean_difference": 0.263, "mean_absolute_difference_as_percent_of_the_mean_size": 47.1, "mean_absolute_difference_in_changes_between_members_as_percent_of_their_mean_size": 12.6}}}, {"quantity": "the mean over sites of the energy of filling the same site's vacancy from H₂, from charge +2 to +1, for each H and with electrons at the conduction edge, in eV", "methods_and_checks": ["Plane-wave PAW DFT, in periodic amorphous cells of about 72 metal atoms that a learned potential quenched and r²SCAN relaxed. r²SCAN found the structures, and the hybrids are single points there. DD-PBE0 has 1/ε∞ of exact exchange, and HISS is a double range-separated hybrid. \"HSE06, relaxed\" is no single point, but has each structure converged again in HSE06. At each charge DFT relaxed starting structures about the site, and for a full shell that stayed there a learned potential proposed more. The lowest form at the site was taken, which needn't be the lowest in the cell. Where hops were searched, it then settled, step by step, into any lower minimum that it reaches with its electrons kept, either over less than 0.2 eV or, if that minimum is no hop away, by a way no higher than its lowest hop. Values are for the settled form unless they say otherwise. Only forms with the H on metal were searched, and a hydroxyl beside trapped electrons may lie lower. Further electrons count as the defect's if a metal within 4.2 Å of the H has a good share of them, so their trap may be a new bond beside it. Some starts at −1 moved metals or an O by 1 to 3 Å to make room for one, and how fast such a form arises is unknown. The learned potential followed up only the first round of those starts, and only where that gave a new or lower form. A formation energy has the Fermi level at the conduction edge, counts O from ½O₂ and H from ½H₂ at rest, and has Kumagai and Oba's correction for a charge's images. A level (q/q′) is the Fermi level at which those charges tie. Levels are counted from the same method's conduction edge in the perfect cell, with its atoms at rest, so a negative one is in the gap and a positive one in the band. A site that has no such form, as one that traps nothing, has no value. Two sites of a cell that give the same values, as where they lead to one form, count once. The methods share their sites, so they can agree on a difference that is only the sites' scatter, and the margin is only about one standard error of a difference. From each method's conduction edge, 29 levels lay on average 0.57 eV higher in r²SCAN than in the RPA with G₀W₀'s edge, and 0.40 higher in HSE06 (19 and 14% of G₀W₀'s gap). DD-PBE0's and HISS's differed from the RPA's by 2 and 5% of it (root mean squares), though their gaps are 17% wider. In a larger sample r²SCAN's offset from the RPA was about 60% greater in Ga₂O₃ than in In-rich films, and HSE06's 35% (from seven and eight levels), so both probably understate a fall in levels with Ga. Shallow forms may ionise in a larger cell, and are commonest in films with little Ga. We found no measured thermodynamic level or formation energy of this defect in an amorphous film, so those and their trends with composition are unchecked. In crystalline ZnO, r²SCAN makes H on an O site a shallow donor, as is observed. Five of hydrogen's harmonic wavenumbers in crystalline ZnO and In₂O₃ were 5.3% from measured ones in r²SCAN (root mean square, with the stretches' anharmonicity taken out), which just misses our bar of 5%. This defect's two were 8% low and 5% high. HSE06's gap of amorphous InGaZnO₄ is 21% under measured ones, and DD-PBE0's and HISS's are 8 to 9% over."], "members": [{"member": "In:Ga:Zn = 1:1:0, cooled at 10 K/ps", "note": "Over 20 of 24 sites, with a standard error of about 0.11.", "r²SCAN": -0.13, "HSE06": -0.31, "DD-PBE0": -0.73, "HISS": -0.78, "HSE06, relaxed": -0.34}, {"member": "In:Ga:Zn = 1:1:1, cooled at 10 K/ps", "note": "Over 40 of 48 sites, with a standard error of about 0.07.", "r²SCAN": -0.31, "HSE06": -0.48, "DD-PBE0": -0.91, "HISS": -0.95, "HSE06, relaxed": -0.51}, {"member": "In:Ga:Zn = 1:1:2, cooled at 30 K/ps", "note": "Over 21 of 24 sites, with a standard error of about 0.11.", "r²SCAN": -0.37, "HSE06": -0.55, "DD-PBE0": -0.98, "HISS": -0.95, "HSE06, relaxed": -0.58}, {"member": "In:Ga:Zn = 1:1:4, cooled at 10 K/ps", "note": "Over 14 of 18 sites, with a standard error of about 0.07.", "r²SCAN": -0.54, "HSE06": -0.76, "DD-PBE0": -1.17, "HISS": -1.23, "HSE06, relaxed": -0.79}], "agreement": {"margin": 0.16, "all methods": {"on_each_member's_sign": {"agree": 3, "disagree": 0, "too_close_to_tell": 1}, "on_each_pair's_order": {"agree": 5, "disagree": 0, "too_close_to_tell": 1}}, "HSE06 against r²SCAN": {"on_each_member's_sign": {"agree": 3, "disagree": 0, "too_close_to_tell": 1}, "on_each_pair's_order": {"agree": 5, "disagree": 0, "too_close_to_tell": 1}, "mean_difference": -0.188, "mean_absolute_difference_as_percent_of_the_mean_size": 55.6, "mean_absolute_difference_in_changes_between_members_as_percent_of_their_mean_size": 11.6}, "DD-PBE0 against r²SCAN": {"on_each_member's_sign": {"agree": 3, "disagree": 0, "too_close_to_tell": 1}, "on_each_pair's_order": {"agree": 5, "disagree": 0, "too_close_to_tell": 1}, "mean_difference": -0.61, "mean_absolute_difference_as_percent_of_the_mean_size": 180.7, "mean_absolute_difference_in_changes_between_members_as_percent_of_their_mean_size": 7.8}, "HISS against r²SCAN": {"on_each_member's_sign": {"agree": 3, "disagree": 0, "too_close_to_tell": 1}, "on_each_pair's_order": {"agree": 5, "disagree": 0, "too_close_to_tell": 1}, "mean_difference": -0.64, "mean_absolute_difference_as_percent_of_the_mean_size": 189.6, "mean_absolute_difference_in_changes_between_members_as_percent_of_their_mean_size": 26.4}, "HSE06, relaxed against r²SCAN": {"on_each_member's_sign": {"agree": 3, "disagree": 0, "too_close_to_tell": 1}, "on_each_pair's_order": {"agree": 5, "disagree": 0, "too_close_to_tell": 1}, "mean_difference": -0.217, "mean_absolute_difference_as_percent_of_the_mean_size": 64.4, "mean_absolute_difference_in_changes_between_members_as_percent_of_their_mean_size": 11.6}}}, {"quantity": "the mean over sites of the barrier of the lowest hop found at charge +1 (from H on metal to a hydroxyl), in eV", "methods_and_checks": ["Plane-wave PAW DFT, in periodic amorphous cells of about 72 metal atoms that a learned potential quenched and r²SCAN relaxed. r²SCAN found the structures, and the hybrids are single points there. DD-PBE0 has 1/ε∞ of exact exchange, and HISS is a double range-separated hybrid. \"HSE06, relaxed\" is no single point, but has each structure converged again in HSE06. At each charge DFT relaxed starting structures about the site, and for a full shell that stayed there a learned potential proposed more. The lowest form at the site was taken, which needn't be the lowest in the cell. Where hops were searched, it then settled, step by step, into any lower minimum that it reaches with its electrons kept, either over less than 0.2 eV or, if that minimum is no hop away, by a way no higher than its lowest hop. Values are for the settled form unless they say otherwise. Only forms with the H on metal were searched, and a hydroxyl beside trapped electrons may lie lower. Further electrons count as the defect's if a metal within 4.2 Å of the H has a good share of them, so their trap may be a new bond beside it. Some starts at −1 moved metals or an O by 1 to 3 Å to make room for one, and how fast such a form arises is unknown. The learned potential followed up only the first round of those starts, and only where that gave a new or lower form. A hop moves an O or H by over 1.5 Å to another site, or changes what an H is bonded to. It keeps any trapped electrons at every minimum and saddle on its way, and in r²SCAN has a barrier back of at least 0.15 eV. Its barrier is r²SCAN's highest saddle over the start, with no zero-point energy or correction for images. Where it has several, those within 0.1 eV of that one were tested too, and some lower ones, as where its prefactor is large. Its rate adds the waiting time over any of them that lengthens the wait by a quarter or more in some method. An untested one may still be the slowest. A rate is along that one way, and counts no time in any minimum but the start. A hop's end may fall further. A single hop may be undone, so these aren't the activation energies of diffusion. A hop is a site's lowest of its sort in r²SCAN, even where the defect would sooner ionise. A site has no value where none of that sort was converged, and may have none where its search suggests a lower one, so those that have one needn't be typical. Nor has it one in a method in which the hop is shallow, with a filled level at its start or a counted saddle over the conduction edge or within 0.3 eV of it. Two sites of a cell that give the same values, as where they lead to one form, count once. The methods share their sites, so they can agree on a difference that is only the sites' scatter, and the margin is only about one standard error of a difference. Against the RPA at the same structures, 36 barriers of defects with H were on average 12% lower in r²SCAN, and 7 to 8% in HSE06 and DD-PBE0, while HISS's scattered by 12%. For 24 of bare vacancies, the root mean square difference was 5% in HSE06 and DD-PBE0, 10% in r²SCAN and 14% in HISS. Converged again in cells eight times as large, in r²SCAN at the lower cutoff, 61 barriers moved by 0.10 eV (root mean square; 12% of their mean), and most where the defect rearranges the film widely. Nine more had saddles whose filled level lay over r²SCAN's conduction edge or within 0.3 eV of it, and at least four of those ionised. Even with their electrons kept at the defect, the nine fell by 25% on average (17% in HSE06 at those structures), and two by over 75%. We found no measured barrier or rate that is known to be this defect's, so these values are unchecked. Models of films' anneals and transistors' drift that were built on like calculations have missed their tests against measurements."], "members": [{"member": "In:Ga:Zn = 1:1:0, cooled at 10 K/ps", "note": "Over 21 of 24 sites, with a standard error of about 0.07. In r²SCAN the defect would probably ionise first at 1 of them.", "r²SCAN": 1.15, "HSE06": 1.18, "DD-PBE0": 1.21, "HISS": 1.37, "HSE06, relaxed": 1.18}, {"member": "In:Ga:Zn = 1:1:1, cooled at 10 K/ps", "note": "Over 42 of 48 sites, with a standard error of about 0.04. In r²SCAN the defect would probably ionise first at 6 of them.", "r²SCAN": 1.26, "HSE06": 1.32, "DD-PBE0": 1.36, "HISS": 1.54, "HSE06, relaxed": 1.32}, {"member": "In:Ga:Zn = 1:1:2, cooled at 30 K/ps", "note": "Over 20 of 24 sites, with a standard error of about 0.08.", "r²SCAN": 1.17, "HSE06": 1.23, "DD-PBE0": 1.28, "HISS": 1.45, "HSE06, relaxed": 1.23}, {"member": "In:Ga:Zn = 1:1:4, cooled at 10 K/ps", "note": "Over 18 of 18 sites, with a standard error of about 0.06.", "r²SCAN": 1.27, "HSE06": 1.35, "DD-PBE0": 1.39, "HISS": 1.62, "HSE06, relaxed": 1.34}], "agreement": {"margin": 0.11, "all methods": {"on_each_member's_sign": {"agree": 4, "disagree": 0}, "on_each_pair's_order": {"agree": 1, "disagree": 0, "too_close_to_tell": 5}}, "HSE06 against r²SCAN": {"on_each_member's_sign": {"agree": 4, "disagree": 0}, "on_each_pair's_order": {"agree": 1, "disagree": 0, "too_close_to_tell": 5}, "mean_difference": 0.0575, "mean_absolute_difference_as_percent_of_the_mean_size": 4.7, "mean_absolute_difference_in_changes_between_members_as_percent_of_their_mean_size": null}, "DD-PBE0 against r²SCAN": {"on_each_member's_sign": {"agree": 4, "disagree": 0}, "on_each_pair's_order": {"agree": 1, "disagree": 0, "too_close_to_tell": 5}, "mean_difference": 0.0975, "mean_absolute_difference_as_percent_of_the_mean_size": 8.0, "mean_absolute_difference_in_changes_between_members_as_percent_of_their_mean_size": null}, "HISS against r²SCAN": {"on_each_member's_sign": {"agree": 4, "disagree": 0}, "on_each_pair's_order": {"agree": 1, "disagree": 0, "too_close_to_tell": 5}, "mean_difference": 0.283, "mean_absolute_difference_as_percent_of_the_mean_size": 23.3, "mean_absolute_difference_in_changes_between_members_as_percent_of_their_mean_size": null}, "HSE06, relaxed against r²SCAN": {"on_each_member's_sign": {"agree": 4, "disagree": 0}, "on_each_pair's_order": {"agree": 1, "disagree": 0, "too_close_to_tell": 5}, "mean_difference": 0.055, "mean_absolute_difference_as_percent_of_the_mean_size": 4.5, "mean_absolute_difference_in_changes_between_members_as_percent_of_their_mean_size": null}}}, {"quantity": "the mean over sites of log10 of the rate per second of the lowest hop found at charge +1 (from H on metal to a hydroxyl), at 400 °C", "methods_and_checks": ["Plane-wave PAW DFT, in periodic amorphous cells of about 72 metal atoms that a learned potential quenched and r²SCAN relaxed. r²SCAN found the structures, and the hybrids are single points there. DD-PBE0 has 1/ε∞ of exact exchange, and HISS is a double range-separated hybrid. \"HSE06, relaxed\" is no single point, but has each structure converged again in HSE06. At each charge DFT relaxed starting structures about the site, and for a full shell that stayed there a learned potential proposed more. The lowest form at the site was taken, which needn't be the lowest in the cell. Where hops were searched, it then settled, step by step, into any lower minimum that it reaches with its electrons kept, either over less than 0.2 eV or, if that minimum is no hop away, by a way no higher than its lowest hop. Values are for the settled form unless they say otherwise. Only forms with the H on metal were searched, and a hydroxyl beside trapped electrons may lie lower. Further electrons count as the defect's if a metal within 4.2 Å of the H has a good share of them, so their trap may be a new bond beside it. Some starts at −1 moved metals or an O by 1 to 3 Å to make room for one, and how fast such a form arises is unknown. The learned potential followed up only the first round of those starts, and only where that gave a new or lower form. A hop moves an O or H by over 1.5 Å to another site, or changes what an H is bonded to. It keeps any trapped electrons at every minimum and saddle on its way, and in r²SCAN has a barrier back of at least 0.15 eV. Its barrier is r²SCAN's highest saddle over the start, with no zero-point energy or correction for images. Where it has several, those within 0.1 eV of that one were tested too, and some lower ones, as where its prefactor is large. Its rate adds the waiting time over any of them that lengthens the wait by a quarter or more in some method. An untested one may still be the slowest. A rate is along that one way, and counts no time in any minimum but the start. A hop's end may fall further. A single hop may be undone, so these aren't the activation energies of diffusion. A hop is a site's lowest of its sort in r²SCAN, even where the defect would sooner ionise. A site has no value where none of that sort was converged, and may have none where its search suggests a lower one, so those that have one needn't be typical. Nor has it one in a method in which the hop is shallow, with a filled level at its start or a counted saddle over the conduction edge or within 0.3 eV of it. Rates are from harmonic transition-state theory with quantum modes and no thermal expansion, times Skodje and Truhlar's tunnelling factor for a parabolic barrier. A prefactor is one saddle's rate divided by exp(−barrier/kT), so it includes the zero-point energy, which the barrier leaves out. Every method's rate has r²SCAN's prefactor, in which any other mode within 15 cm⁻¹ of zero counts as 15. Two sites of a cell that give the same values, as where they lead to one form, count once. The methods share their sites, so they can agree on a difference that is only the sites' scatter, and the margin is only about one standard error of a difference. Against the RPA at the same structures, 36 barriers of defects with H were on average 12% lower in r²SCAN, and 7 to 8% in HSE06 and DD-PBE0, while HISS's scattered by 12%. For 24 of bare vacancies, the root mean square difference was 5% in HSE06 and DD-PBE0, 10% in r²SCAN and 14% in HISS. Converged again in cells eight times as large, in r²SCAN at the lower cutoff, 61 barriers moved by 0.10 eV (root mean square; 12% of their mean), and most where the defect rearranges the film widely. Nine more had saddles whose filled level lay over r²SCAN's conduction edge or within 0.3 eV of it, and at least four of those ionised. Even with their electrons kept at the defect, the nine fell by 25% on average (17% in HSE06 at those structures), and two by over 75%. We found no measured barrier or rate that is known to be this defect's, so these values are unchecked. Models of films' anneals and transistors' drift that were built on like calculations have missed their tests against measurements."], "members": [{"member": "In:Ga:Zn = 1:1:0, cooled at 10 K/ps", "note": "Over 21 of 24 sites, with a standard error of about 0.49. In r²SCAN the defect would probably ionise first at 1 of them.", "r²SCAN": 5.3, "HSE06": 5.1, "DD-PBE0": 4.8, "HISS": 3.6, "HSE06, relaxed": 5.0}, {"member": "In:Ga:Zn = 1:1:1, cooled at 10 K/ps", "note": "Over 42 of 48 sites, with a standard error of about 0.29. In r²SCAN the defect would probably ionise first at 6 of them.", "r²SCAN": 4.4, "HSE06": 4.0, "DD-PBE0": 3.7, "HISS": 2.4, "HSE06, relaxed": 4.0}, {"member": "In:Ga:Zn = 1:1:2, cooled at 30 K/ps", "note": "Over 20 of 24 sites, with a standard error of about 0.57.", "r²SCAN": 5.2, "HSE06": 4.8, "DD-PBE0": 4.4, "HISS": 3.1, "HSE06, relaxed": 4.8}, {"member": "In:Ga:Zn = 1:1:4, cooled at 10 K/ps", "note": "Over 18 of 18 sites, with a standard error of about 0.36.", "r²SCAN": 4.5, "HSE06": 3.9, "DD-PBE0": 3.6, "HISS": 1.9, "HSE06, relaxed": 3.9}], "agreement": {"margin": 0.8, "all methods": {"on_each_member's_sign": {"agree": 4, "disagree": 0}, "on_each_pair's_order": {"agree": 1, "disagree": 0, "too_close_to_tell": 5}}, "HSE06 against r²SCAN": {"on_each_member's_sign": {"agree": 4, "disagree": 0}, "on_each_pair's_order": {"agree": 1, "disagree": 0, "too_close_to_tell": 5}, "mean_difference": -0.4, "mean_absolute_difference_as_percent_of_the_mean_size": 8.2, "mean_absolute_difference_in_changes_between_members_as_percent_of_their_mean_size": null}, "DD-PBE0 against r²SCAN": {"on_each_member's_sign": {"agree": 4, "disagree": 0}, "on_each_pair's_order": {"agree": 1, "disagree": 0, "too_close_to_tell": 5}, "mean_difference": -0.725, "mean_absolute_difference_as_percent_of_the_mean_size": 14.9, "mean_absolute_difference_in_changes_between_members_as_percent_of_their_mean_size": null}, "HISS against r²SCAN": {"on_each_member's_sign": {"agree": 4, "disagree": 0}, "on_each_pair's_order": {"agree": 1, "disagree": 0, "too_close_to_tell": 5}, "mean_difference": -2.1, "mean_absolute_difference_as_percent_of_the_mean_size": 43.3, "mean_absolute_difference_in_changes_between_members_as_percent_of_their_mean_size": null}, "HSE06, relaxed against r²SCAN": {"on_each_member's_sign": {"agree": 4, "disagree": 0}, "on_each_pair's_order": {"agree": 1, "disagree": 0, "too_close_to_tell": 5}, "mean_difference": -0.425, "mean_absolute_difference_as_percent_of_the_mean_size": 8.8, "mean_absolute_difference_in_changes_between_members_as_percent_of_their_mean_size": null}}}, {"quantity": "the mean over sites of the barrier of the lowest hop found at charge +1 (H moves among the metals), in eV", "methods_and_checks": ["Plane-wave PAW DFT, in periodic amorphous cells of about 72 metal atoms that a learned potential quenched and r²SCAN relaxed. r²SCAN found the structures, and the hybrids are single points there. DD-PBE0 has 1/ε∞ of exact exchange, and HISS is a double range-separated hybrid. \"HSE06, relaxed\" is no single point, but has each structure converged again in HSE06. At each charge DFT relaxed starting structures about the site, and for a full shell that stayed there a learned potential proposed more. The lowest form at the site was taken, which needn't be the lowest in the cell. Where hops were searched, it then settled, step by step, into any lower minimum that it reaches with its electrons kept, either over less than 0.2 eV or, if that minimum is no hop away, by a way no higher than its lowest hop. Values are for the settled form unless they say otherwise. Only forms with the H on metal were searched, and a hydroxyl beside trapped electrons may lie lower. Further electrons count as the defect's if a metal within 4.2 Å of the H has a good share of them, so their trap may be a new bond beside it. Some starts at −1 moved metals or an O by 1 to 3 Å to make room for one, and how fast such a form arises is unknown. The learned potential followed up only the first round of those starts, and only where that gave a new or lower form. A hop moves an O or H by over 1.5 Å to another site, or changes what an H is bonded to. It keeps any trapped electrons at every minimum and saddle on its way, and in r²SCAN has a barrier back of at least 0.15 eV. Its barrier is r²SCAN's highest saddle over the start, with no zero-point energy or correction for images. Where it has several, those within 0.1 eV of that one were tested too, and some lower ones, as where its prefactor is large. Its rate adds the waiting time over any of them that lengthens the wait by a quarter or more in some method. An untested one may still be the slowest. A rate is along that one way, and counts no time in any minimum but the start. A hop's end may fall further. A single hop may be undone, so these aren't the activation energies of diffusion. A hop is a site's lowest of its sort in r²SCAN, even where the defect would sooner ionise. A site has no value where none of that sort was converged, and may have none where its search suggests a lower one, so those that have one needn't be typical. Nor has it one in a method in which the hop is shallow, with a filled level at its start or a counted saddle over the conduction edge or within 0.3 eV of it. Two sites of a cell that give the same values, as where they lead to one form, count once. The methods share their sites, so they can agree on a difference that is only the sites' scatter, and the margin is only about one standard error of a difference. Against the RPA at the same structures, 36 barriers of defects with H were on average 12% lower in r²SCAN, and 7 to 8% in HSE06 and DD-PBE0, while HISS's scattered by 12%. For 24 of bare vacancies, the root mean square difference was 5% in HSE06 and DD-PBE0, 10% in r²SCAN and 14% in HISS. Converged again in cells eight times as large, in r²SCAN at the lower cutoff, 61 barriers moved by 0.10 eV (root mean square; 12% of their mean), and most where the defect rearranges the film widely. Nine more had saddles whose filled level lay over r²SCAN's conduction edge or within 0.3 eV of it, and at least four of those ionised. Even with their electrons kept at the defect, the nine fell by 25% on average (17% in HSE06 at those structures), and two by over 75%. We found no measured barrier or rate that is known to be this defect's, so these values are unchecked. Models of films' anneals and transistors' drift that were built on like calculations have missed their tests against measurements."], "members": [{"member": "In:Ga:Zn = 1:1:0, cooled at 10 K/ps", "note": "Over 18 of 24 sites, with a standard error of about 0.18. In r²SCAN the defect would probably ionise first at 1 of them.", "r²SCAN": 1.52, "HSE06": 1.54, "DD-PBE0": 1.56, "HISS": 1.66, "HSE06, relaxed": 1.54}, {"member": "In:Ga:Zn = 1:1:1, cooled at 10 K/ps", "note": "Over 31 of 48 sites, with a standard error of about 0.13. In r²SCAN the defect would probably ionise first at 3 of them.", "r²SCAN": 1.77, "HSE06": 1.81, "DD-PBE0": 1.82, "HISS": 1.91, "HSE06, relaxed": 1.8}, {"member": "In:Ga:Zn = 1:1:2, cooled at 30 K/ps", "note": "Over 14 of 24 sites, with a standard error of about 0.22.", "r²SCAN": 1.59, "HSE06": 1.65, "DD-PBE0": 1.66, "HISS": 1.74, "HSE06, relaxed": 1.65}, {"member": "In:Ga:Zn = 1:1:4, cooled at 10 K/ps", "note": "Over 15 of 18 sites, with a standard error of about 0.17.", "r²SCAN": 1.78, "HSE06": 1.83, "DD-PBE0": 1.84, "HISS": 1.94, "HSE06, relaxed": 1.83}], "agreement": {"margin": 0.31, "all methods": {"on_each_member's_sign": {"agree": 4, "disagree": 0}, "on_each_pair's_order": {"agree": 0, "disagree": 0, "too_close_to_tell": 6}}, "HSE06 against r²SCAN": {"on_each_member's_sign": {"agree": 4, "disagree": 0}, "on_each_pair's_order": {"agree": 0, "disagree": 0, "too_close_to_tell": 6}, "mean_difference": 0.0425, "mean_absolute_difference_as_percent_of_the_mean_size": 2.6, "mean_absolute_difference_in_changes_between_members_as_percent_of_their_mean_size": null}, "DD-PBE0 against r²SCAN": {"on_each_member's_sign": {"agree": 4, "disagree": 0}, "on_each_pair's_order": {"agree": 0, "disagree": 0, "too_close_to_tell": 6}, "mean_difference": 0.055, "mean_absolute_difference_as_percent_of_the_mean_size": 3.3, "mean_absolute_difference_in_changes_between_members_as_percent_of_their_mean_size": null}, "HISS against r²SCAN": {"on_each_member's_sign": {"agree": 4, "disagree": 0}, "on_each_pair's_order": {"agree": 0, "disagree": 0, "too_close_to_tell": 6}, "mean_difference": 0.147, "mean_absolute_difference_as_percent_of_the_mean_size": 8.9, "mean_absolute_difference_in_changes_between_members_as_percent_of_their_mean_size": null}, "HSE06, relaxed against r²SCAN": {"on_each_member's_sign": {"agree": 4, "disagree": 0}, "on_each_pair's_order": {"agree": 0, "disagree": 0, "too_close_to_tell": 6}, "mean_difference": 0.04, "mean_absolute_difference_as_percent_of_the_mean_size": 2.4, "mean_absolute_difference_in_changes_between_members_as_percent_of_their_mean_size": null}}}, {"quantity": "the mean over sites of log10 of the rate per second of the lowest hop found at charge +1 (H moves among the metals), at 400 °C", "methods_and_checks": ["Plane-wave PAW DFT, in periodic amorphous cells of about 72 metal atoms that a learned potential quenched and r²SCAN relaxed. r²SCAN found the structures, and the hybrids are single points there. DD-PBE0 has 1/ε∞ of exact exchange, and HISS is a double range-separated hybrid. \"HSE06, relaxed\" is no single point, but has each structure converged again in HSE06. At each charge DFT relaxed starting structures about the site, and for a full shell that stayed there a learned potential proposed more. The lowest form at the site was taken, which needn't be the lowest in the cell. Where hops were searched, it then settled, step by step, into any lower minimum that it reaches with its electrons kept, either over less than 0.2 eV or, if that minimum is no hop away, by a way no higher than its lowest hop. Values are for the settled form unless they say otherwise. Only forms with the H on metal were searched, and a hydroxyl beside trapped electrons may lie lower. Further electrons count as the defect's if a metal within 4.2 Å of the H has a good share of them, so their trap may be a new bond beside it. Some starts at −1 moved metals or an O by 1 to 3 Å to make room for one, and how fast such a form arises is unknown. The learned potential followed up only the first round of those starts, and only where that gave a new or lower form. A hop moves an O or H by over 1.5 Å to another site, or changes what an H is bonded to. It keeps any trapped electrons at every minimum and saddle on its way, and in r²SCAN has a barrier back of at least 0.15 eV. Its barrier is r²SCAN's highest saddle over the start, with no zero-point energy or correction for images. Where it has several, those within 0.1 eV of that one were tested too, and some lower ones, as where its prefactor is large. Its rate adds the waiting time over any of them that lengthens the wait by a quarter or more in some method. An untested one may still be the slowest. A rate is along that one way, and counts no time in any minimum but the start. A hop's end may fall further. A single hop may be undone, so these aren't the activation energies of diffusion. A hop is a site's lowest of its sort in r²SCAN, even where the defect would sooner ionise. A site has no value where none of that sort was converged, and may have none where its search suggests a lower one, so those that have one needn't be typical. Nor has it one in a method in which the hop is shallow, with a filled level at its start or a counted saddle over the conduction edge or within 0.3 eV of it. Rates are from harmonic transition-state theory with quantum modes and no thermal expansion, times Skodje and Truhlar's tunnelling factor for a parabolic barrier. A prefactor is one saddle's rate divided by exp(−barrier/kT), so it includes the zero-point energy, which the barrier leaves out. Every method's rate has r²SCAN's prefactor, in which any other mode within 15 cm⁻¹ of zero counts as 15. Two sites of a cell that give the same values, as where they lead to one form, count once. The methods share their sites, so they can agree on a difference that is only the sites' scatter, and the margin is only about one standard error of a difference. Against the RPA at the same structures, 36 barriers of defects with H were on average 12% lower in r²SCAN, and 7 to 8% in HSE06 and DD-PBE0, while HISS's scattered by 12%. For 24 of bare vacancies, the root mean square difference was 5% in HSE06 and DD-PBE0, 10% in r²SCAN and 14% in HISS. Converged again in cells eight times as large, in r²SCAN at the lower cutoff, 61 barriers moved by 0.10 eV (root mean square; 12% of their mean), and most where the defect rearranges the film widely. Nine more had saddles whose filled level lay over r²SCAN's conduction edge or within 0.3 eV of it, and at least four of those ionised. Even with their electrons kept at the defect, the nine fell by 25% on average (17% in HSE06 at those structures), and two by over 75%. We found no measured barrier or rate that is known to be this defect's, so these values are unchecked. Models of films' anneals and transistors' drift that were built on like calculations have missed their tests against measurements."], "members": [{"member": "In:Ga:Zn = 1:1:0, cooled at 10 K/ps", "note": "Over 18 of 24 sites, with a standard error of about 1.29. In r²SCAN the defect would probably ionise first at 1 of them.", "r²SCAN": 1.9, "HSE06": 1.7, "DD-PBE0": 1.6, "HISS": 0.8, "HSE06, relaxed": 1.8}, {"member": "In:Ga:Zn = 1:1:1, cooled at 10 K/ps", "note": "Over 31 of 48 sites, with a standard error of about 0.94. In r²SCAN the defect would probably ionise first at 3 of them.", "r²SCAN": 0.0, "HSE06": -0.3, "DD-PBE0": -0.4, "HISS": -1.1, "HSE06, relaxed": -0.2}, {"member": "In:Ga:Zn = 1:1:2, cooled at 30 K/ps", "note": "Over 14 of 24 sites, with a standard error of about 1.58.", "r²SCAN": 1.3, "HSE06": 0.9, "DD-PBE0": 0.8, "HISS": 0.2, "HSE06, relaxed": 0.9}, {"member": "In:Ga:Zn = 1:1:4, cooled at 10 K/ps", "note": "Over 15 of 18 sites, with a standard error of about 1.25.", "r²SCAN": -0.1, "HSE06": -0.4, "DD-PBE0": -0.5, "HISS": -1.2, "HSE06, relaxed": -0.4}], "agreement": {"margin": 2.23, "all methods": {"on_each_member's_sign": {"agree": 0, "disagree": 0, "too_close_to_tell": 4}, "on_each_pair's_order": {"agree": 0, "disagree": 0, "too_close_to_tell": 6}}, "HSE06 against r²SCAN": {"on_each_member's_sign": {"agree": 0, "disagree": 0, "too_close_to_tell": 4}, "on_each_pair's_order": {"agree": 0, "disagree": 0, "too_close_to_tell": 6}, "mean_difference": -0.3, "mean_absolute_difference_as_percent_of_the_mean_size": null, "mean_absolute_difference_in_changes_between_members_as_percent_of_their_mean_size": null}, "DD-PBE0 against r²SCAN": {"on_each_member's_sign": {"agree": 0, "disagree": 0, "too_close_to_tell": 4}, "on_each_pair's_order": {"agree": 0, "disagree": 0, "too_close_to_tell": 6}, "mean_difference": -0.4, "mean_absolute_difference_as_percent_of_the_mean_size": null, "mean_absolute_difference_in_changes_between_members_as_percent_of_their_mean_size": null}, "HISS against r²SCAN": {"on_each_member's_sign": {"agree": 0, "disagree": 0, "too_close_to_tell": 4}, "on_each_pair's_order": {"agree": 0, "disagree": 0, "too_close_to_tell": 6}, "mean_difference": -1.1, "mean_absolute_difference_as_percent_of_the_mean_size": null, "mean_absolute_difference_in_changes_between_members_as_percent_of_their_mean_size": null}, "HSE06, relaxed against r²SCAN": {"on_each_member's_sign": {"agree": 0, "disagree": 0, "too_close_to_tell": 4}, "on_each_pair's_order": {"agree": 0, "disagree": 0, "too_close_to_tell": 6}, "mean_difference": -0.25, "mean_absolute_difference_as_percent_of_the_mean_size": null, "mean_absolute_difference_in_changes_between_members_as_percent_of_their_mean_size": null}}}]}